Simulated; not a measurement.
{"formula": "Na3P3O6N3H3·H2O", "space_group": "C2", "property": "piezoelectric response", "method": {"name": "r²SCAN, from the Berry phases and stresses of strained cells, the Born charges and the vibrations at Γ, at 0 K", "program": "dft", "known_error": "In our tests of r²SCAN on three crystals like wurtzite, d₃₃ was 2 to 20% from the measured one, and a soft crystal's coefficients, or those whose electrons' and atoms' parts largely cancel, can be much further off."}, "notes": ["The H nuclei's zero-point motion is left out, and can change the response greatly where a hydrogen bond is short or a group of atoms turns easily.", "The coefficients are the independent ones of one domain, in Voigt's notation, with x along a and y in the plane of a and b. e is for a held strain, and d for a free crystal. Both change sign in the inverted crystal.", "The remaining notes are on the crystal's structure and ground state.", "The gap in r²SCAN is typically 20 to 30% too narrow, by our tests."], "caution": "Some of these results are doubtful; see the notes after them.", "values": {"largest_longitudinal_e_C_per_m2": 0.11, "largest_longitudinal_d_pC_per_N": 2.2, "largest_shear_d_pC_per_N": 4.9, "size_of_hydrostatic_d_pC_per_N": 0.4, "largest_longitudinal_g_mV_m_per_N": 47.3, "largest_thickness_coupling_k2_percent": 0.3, "largest_shear_thickness_coupling_k2_percent": 1.1, "largest_clamped_film_e31f_C_per_m2": 0.11, "largest_harvesting_figure_GPa": 0.24, "e_C_per_m2": {"e14": -0.06, "e16": 0.06, "e21": -0.03, "e22": 0.04, "e23": 0.04, "e25": 0.0, "e34": 0.1, "e36": 0.01}, "d_pC_per_N": {"d14": -2.5, "d16": 3.3, "d21": -0.8, "d22": 0.7, "d23": 0.5, "d25": -0.5, "d34": 4.5, "d36": 1.0}, "elastic_constants_GPa": {"C11": 75.7, "C12": 25.4, "C13": 21.6, "C22": 63.7, "C23": 25.3, "C33": 81.6, "C44": 22.1, "C55": 18.9, "C66": 18.7, "C15": -3.0, "C25": 3.5, "C35": 4.8, "C46": -1.4}}, "structure": {"cell": {"a": 9.814, "b": 12.214, "c": 7.627, "beta": 104.12}, "sites": [["Na", "2a", 0, 0, 0], ["Na", "2a", 0, 0.3001, 0], ["Na", "4c", 0.12, 0.1569, 0.3839], ["Na", "4c", 0.2244, 0.4468, 0.4306], ["P", "4c", 0.1386, 0.5338, 0.8076], ["P", "4c", 0.1451, 0.7758, 0.8291], ["P", "4c", 0.2293, 0.1463, 0.8431], ["O", "2b", 0, 0.3017, 0.5], ["O", "2b", 0, 0.9911, 0.5], ["O", "4c", 0.0186, 0.4523, 0.7657], ["O", "4c", 0.032, 0.8619, 0.792], ["O", "4c", 0.0787, 0.1488, 0.8541], ["O", "4c", 0.224, 0.2937, 0.2368], ["O", "4c", 0.2355, 0.6353, 0.3368], ["O", "4c", 0.2363, 0.0143, 0.2687], ["N", "4c", 0.0708, 0.6575, 0.7418], ["N", "4c", 0.192, 0.7593, 0.0551], ["N", "4c", 0.1916, 0.5385, 0.0345], ["H", "4c", 0.0101, 0.9427, 0.6059], ["H", "4c", 0.0226, 0.3506, 0.6052], ["H", "4c", 0.0368, 0.6585, 0.2972], ["H", "4c", 0.1246, 0.7958, 0.1207], ["H", "4c", 0.1168, 0.507, 0.0929]], "relaxed_in": "r²SCAN", "starting_structure": "a measured one from the Crystallography Open Database"}, "ground_state": {"method": "r²SCAN", "program": "dft", "energy_above_hull_meV_per_atom": 27, "magnetic_order": "none"}, "notes_on_the_results": {"notes": ["The longitudinal e is largest in size along (x, y, z) = (−0.24, 0.62, 0.74), at +0.11 C/m². Of that, +0.02 comes from the electrons with the atoms held, and +0.09 from the atoms' shifts, to which the vibration at 129 cm⁻¹ (70% Na and 21% O, by kinetic energy) gives +0.06.", "A plate's most nearly longitudinal thickness vibration has a coupling k² of up to 0.3%, with the plate's normal along (x, y, z) = (−0.29, 0.64, 0.71). Along it, the static permittivity with the cell held is 5.3, and the stiffness against stretching is 68 GPa. A shear thickness vibration's k² is up to 1.1%, with the normal along (x, y, z) = (−0.39, 0.00, 0.92). Its motion is along (x, y, z) = (0.00, 1.00, 0.00), with an e of 0.11 C/m² in size and a stiffness at zero field of 22.6 GPa. The static permittivity along that normal is 5.4.", "In a film that its substrate holds in the plane, the transverse coefficient e₃₁,f, which is the charge on its faces for a stretch in the plane, is up to 0.11 C/m² in size, with the film's normal along (x, y, z) = (−0.53, −0.53, 0.67). With that normal, e₃₁,f is +0.11 C/m² for a stretch along (x, y, z) = (0.04, 0.77, 0.64), against +0.03 for one across that. Of the +0.11, +0.02 comes from the electrons with the atoms held, and +0.09 from the atoms' shifts, to which the vibration at 129 cm⁻¹ (70% Na and 21% O, by kinetic energy) gives +0.08. The harvesting figure e₃₁,f²/ε is up to 0.24 GPa, with the normal along (x, y, z) = (−0.44, 0.55, 0.71), where the film's relative permittivity is 5.5.", "In size, the largest longitudinal d is 2.2 pC/N, along (x, y, z) = (−0.26, 0.62, 0.74). The largest voltage coefficient g of a plate with electrodes on its faces, which is d over the free crystal's permittivity, both along its normal, is 47.3 mV m/N, along (x, y, z) = (−0.20, 0.62, 0.76). The largest shear coefficient of any cut is 4.9 pC/N in size, with the field along (x, y, z) = (−0.43, 0.00, 0.90), and the shear in a plane that contains the field. The hydrostatic coefficient, which is the polarisation that an equal pressure on all sides gives, is 0.4 pC/N in size. For a field along the polar axis, in whichever sense gives the larger result, the least of the three principal strain coefficients is −0.7 pC/N. That is no further from zero than its error of 0.8 pC/N, so its sign isn't settled."]}, "run_times": {"this_property": ["r²SCAN DFPT Γ-point phonons, permittivity and Born charges with their ground state (42 atoms, 3×3×3 k-mesh, further k-points of its own for the field's response): 4.5 min on 16 vCPUs (Intel Xeon).", "r²SCAN single point with Berry-phase polarisation, 9 runs (42 atoms, 4×4×4 k-mesh): 21 to 82 s each on 16 vCPUs (Intel Xeon), summing to 5.0 min.", "Together these used 2.5 vCPU-hours."]}}